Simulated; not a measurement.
{"formula": "Ni3B7O13I", "space_group": "F-43c", "property": "infrared spectrum", "method": {"name": "r²SCAN+U (U = 2.4 eV on Ni), from the harmonic vibrations at Γ and the Born charges, with those charges from Berry phases, and with the electronic permittivity in HSE06", "program": "dft", "known_error": "In our tests of r²SCAN on 200 measured infrared and Raman lines of 41 crystals, half of the frequencies were within 1.6% and nine in ten within 7%, soft ones worst, but no intensity was compared with a measurement; none of those tests was on a magnet."}, "notes": ["In our tests HSE06's electronic permittivity was 5% below the measured one in MnO, and 7 to 25% below PBEsol+U's in four oxides.", "By symmetry, the optical modes are 4A1 + 10E, seen in Raman spectra alone; 19T2, seen in both Raman and infrared spectra; and 6A2 + 18T1, seen in neither.", "Only a few kinds of bond are examined in naming a mode's motion, so it may also stretch others.", "The magnetic order has less symmetry than the atoms, and the modes are averaged over its domains, so any splitting that it causes is left out.", "The lines are at their harmonic, transverse frequencies. Stability away from Γ wasn't calculated. Intensities are areas, averaged over directions and for a mole of the formula as it's written. A relative one has the largest as 100, and is null where symmetry forbids the line. Only the main shares of the kinetic energy are given.", "The values leave out spin–orbit coupling.", "The remaining notes are on the crystal's structure and ground state.", "In our tests on oxides of divalent Mn or Ni, the gap in r²SCAN with a U was mostly too narrow, by up to 1.8 eV.", "With spin–orbit coupling a gap in r²SCAN+U is usually too narrow, so it needn't be nearer the real one than the gap without.", "r²SCAN+U can choose the wrong magnetic order, or give one to a crystal that really has none."], "caution": "The crystal's structure or ground state is in some doubt; see the notes after the results.", "values": {"infrared_active_lines": 19, "strongest_line_cm-1": 973, "its_intensity_km_per_mol": 10132, "total_intensity_km_per_mol": 21624, "highest_polar_longitudinal_frequency_cm-1": 1245, "lines": [{"frequency_cm-1": 36, "symmetry": "T2", "relative_intensity": 3, "raman_active": true, "kinetic_energy": "Ni 64%, I 35%"}, {"frequency_cm-1": 79, "symmetry": "T1", "relative_intensity": null, "raman_active": false, "kinetic_energy": "I 98%"}, {"frequency_cm-1": 95, "symmetry": "E", "relative_intensity": null, "raman_active": true, "kinetic_energy": "Ni 97%"}, {"frequency_cm-1": 113, "symmetry": "T2", "relative_intensity": 0, "raman_active": true, "kinetic_energy": "I 43%, Ni 38%"}, {"frequency_cm-1": 163, "symmetry": "A2", "relative_intensity": null, "raman_active": false, "kinetic_energy": "Ni 99%"}, {"frequency_cm-1": 189, "symmetry": "T1", "relative_intensity": null, "raman_active": false, "kinetic_energy": "Ni 77%, O 15%"}, {"frequency_cm-1": 200, "symmetry": "T2", "relative_intensity": 0, "raman_active": true, "kinetic_energy": "O 64%, Ni 19%, B 17%"}, {"frequency_cm-1": 207, "symmetry": "T1", "relative_intensity": null, "raman_active": false, "kinetic_energy": "Ni 71%, O 18%"}, {"frequency_cm-1": 224, "symmetry": "T2", "relative_intensity": 2, "raman_active": true, "kinetic_energy": "Ni 75%, O 21%"}, {"frequency_cm-1": 250, "symmetry": "E", "relative_intensity": null, "raman_active": true, "kinetic_energy": "O 81%, B 16%"}, {"frequency_cm-1": 252, "symmetry": "T2", "relative_intensity": 13, "raman_active": true, "kinetic_energy": "Ni 51%, O 36%"}, {"frequency_cm-1": 274, "symmetry": "T1", "relative_intensity": null, "raman_active": false, "kinetic_energy": "O 63%, Ni 22%"}, {"frequency_cm-1": 315, "symmetry": "T2", "relative_intensity": 2, "raman_active": true, "kinetic_energy": "O 60%, B 30%"}, {"frequency_cm-1": 340, "symmetry": "T1", "relative_intensity": null, "raman_active": false, "kinetic_energy": "O 73%, Ni 17%"}, {"frequency_cm-1": 357, "symmetry": "T1", "relative_intensity": null, "raman_active": false, "kinetic_energy": "O 94%"}, {"frequency_cm-1": 380, "symmetry": "A1", "relative_intensity": null, "raman_active": true, "kinetic_energy": "O 93%"}, {"frequency_cm-1": 383, "symmetry": "T2", "relative_intensity": 0, "raman_active": true, "kinetic_energy": "O 77%, B 21%"}, {"frequency_cm-1": 398, "symmetry": "A2", "relative_intensity": null, "raman_active": false, "kinetic_energy": "O 84%"}, {"frequency_cm-1": 413, "symmetry": "T1", "relative_intensity": null, "raman_active": false, "kinetic_energy": "O 63%, B 35%", "motion": "stretches B–O"}, {"frequency_cm-1": 422, "symmetry": "E", "relative_intensity": null, "raman_active": true, "kinetic_energy": "O 90%"}, {"frequency_cm-1": 448, "symmetry": "T2", "relative_intensity": 5, "raman_active": true, "kinetic_energy": "O 84%"}, {"frequency_cm-1": 465, "symmetry": "E", "relative_intensity": null, "raman_active": true, "kinetic_energy": "O 85%, B 15%"}, {"frequency_cm-1": 479, "symmetry": "T1", "relative_intensity": null, "raman_active": false, "kinetic_energy": "O 71%, B 26%"}, {"frequency_cm-1": 504, "symmetry": "T2", "relative_intensity": 16, "raman_active": true, "kinetic_energy": "O 65%, B 34%"}, {"frequency_cm-1": 515, "symmetry": "T1", "relative_intensity": null, "raman_active": false, "kinetic_energy": "O 73%, B 27%"}, {"frequency_cm-1": 557, "symmetry": "T1", "relative_intensity": null, "raman_active": false, "kinetic_energy": "O 74%, B 23%"}, {"frequency_cm-1": 579, "symmetry": "T2", "relative_intensity": 0, "raman_active": true, "kinetic_energy": "O 85%"}, {"frequency_cm-1": 606, "symmetry": "T1", "relative_intensity": null, "raman_active": false, "kinetic_energy": "O 62%, B 36%"}, {"frequency_cm-1": 619, "symmetry": "T2", "relative_intensity": 1, "raman_active": true, "kinetic_energy": "O 72%, B 27%"}, {"frequency_cm-1": 620, "symmetry": "A2", "relative_intensity": null, "raman_active": false, "kinetic_energy": "O 78%, B 22%"}, {"frequency_cm-1": 625, "symmetry": "E", "relative_intensity": null, "raman_active": true, "kinetic_energy": "O 78%, B 22%"}, {"frequency_cm-1": 649, "symmetry": "A1", "relative_intensity": null, "raman_active": true, "kinetic_energy": "O 70%, B 30%"}, {"frequency_cm-1": 682, "symmetry": "T1", "relative_intensity": null, "raman_active": false, "kinetic_energy": "O 81%, B 19%"}, {"frequency_cm-1": 683, "symmetry": "T2", "relative_intensity": 0, "raman_active": true, "kinetic_energy": "O 73%, B 27%"}, {"frequency_cm-1": 725, "symmetry": "A2", "relative_intensity": null, "raman_active": false, "kinetic_energy": "O 73%, B 27%"}, {"frequency_cm-1": 757, "symmetry": "E", "relative_intensity": null, "raman_active": true, "kinetic_energy": "O 94%"}, {"frequency_cm-1": 808, "symmetry": "T2", "relative_intensity": 0, "raman_active": true, "kinetic_energy": "O 86%"}, {"frequency_cm-1": 817, "symmetry": "T1", "relative_intensity": null, "raman_active": false, "kinetic_energy": "O 87%"}, {"frequency_cm-1": 875, "symmetry": "E", "relative_intensity": null, "raman_active": true, "kinetic_energy": "O 90%"}, {"frequency_cm-1": 886, "symmetry": "T2", "relative_intensity": 19, "raman_active": true, "kinetic_energy": "O 75%, B 25%"}, {"frequency_cm-1": 896, "symmetry": "A1", "relative_intensity": null, "raman_active": true, "kinetic_energy": "O 75%, B 25%"}, {"frequency_cm-1": 947, "symmetry": "A2", "relative_intensity": null, "raman_active": false, "kinetic_energy": "B 78%, O 22%", "motion": "stretches B–O"}, {"frequency_cm-1": 962, "symmetry": "T1", "relative_intensity": null, "raman_active": false, "kinetic_energy": "O 94%", "motion": "stretches B–O"}, {"frequency_cm-1": 964, "symmetry": "T2", "relative_intensity": 4, "raman_active": true, "kinetic_energy": "B 62%, O 38%", "motion": "stretches B–O"}, {"frequency_cm-1": 967, "symmetry": "T1", "relative_intensity": null, "raman_active": false, "kinetic_energy": "B 56%, O 44%", "motion": "stretches B–O"}, {"frequency_cm-1": 973, "symmetry": "T2", "relative_intensity": 100, "raman_active": true, "kinetic_energy": "B 66%, O 34%", "motion": "stretches B–O"}, {"frequency_cm-1": 988, "symmetry": "E", "relative_intensity": null, "raman_active": true, "kinetic_energy": "B 62%, O 38%", "motion": "stretches B–O"}, {"frequency_cm-1": 1055, "symmetry": "T2", "relative_intensity": 11, "raman_active": true, "kinetic_energy": "B 63%, O 37%", "motion": "stretches B–O"}, {"frequency_cm-1": 1059, "symmetry": "T1", "relative_intensity": null, "raman_active": false, "kinetic_energy": "B 62%, O 38%", "motion": "stretches B–O"}, {"frequency_cm-1": 1061, "symmetry": "A1", "relative_intensity": null, "raman_active": true, "kinetic_energy": "O 62%, B 38%", "motion": "stretches B–O"}, {"frequency_cm-1": 1096, "symmetry": "T2", "relative_intensity": 0, "raman_active": true, "kinetic_energy": "B 77%, O 23%", "motion": "stretches B–O"}, {"frequency_cm-1": 1147, "symmetry": "T1", "relative_intensity": null, "raman_active": false, "kinetic_energy": "B 76%, O 24%", "motion": "stretches B–O"}, {"frequency_cm-1": 1156, "symmetry": "E", "relative_intensity": null, "raman_active": true, "kinetic_energy": "B 92%", "motion": "stretches B–O"}, {"frequency_cm-1": 1180, "symmetry": "T2", "relative_intensity": 36, "raman_active": true, "kinetic_energy": "B 80%, O 20%", "motion": "stretches B–O"}, {"frequency_cm-1": 1183, "symmetry": "A2", "relative_intensity": null, "raman_active": false, "kinetic_energy": "B 58%, O 42%", "motion": "stretches B–O"}, {"frequency_cm-1": 1227, "symmetry": "E", "relative_intensity": null, "raman_active": true, "kinetic_energy": "B 66%, O 34%", "motion": "stretches B–O"}, {"frequency_cm-1": 1243, "symmetry": "T1", "relative_intensity": null, "raman_active": false, "kinetic_energy": "B 73%, O 26%", "motion": "stretches B–O"}]}, "structure": {"cell": {"a": 12.051}, "sites": [["Ni", "24c", 0, 0.25, 0.25], ["B", "24d", 0.25, 0, 0], ["B", "32e", 0.0801, 0.0801, 0.0801], ["O", "8a", 0, 0, 0], ["O", "96h", 0.0183, 0.0977, 0.1799], ["I", "8b", 0.25, 0.25, 0.25]], "relaxed_in": "r²SCAN+U (U = 2.4 eV on Ni)", "starting_structure": "a calculated one from the Materials Project"}, "ground_state": {"method": "r²SCAN+U", "program": "dft", "energy_above_hull_meV_per_atom": 0, "magnetic_order": "antiferromagnetic"}, "notes_on_the_results": {"notes": ["The Born charges, as means over directions and each element's atoms, are 2.38 for Ni, 2.54 for B, −1.83 for O and −1.17 for I. A line's dipole needn't follow from the mean Born charges, since their principal values run from −2.30 to −1.16 for O. A flat surface's strongest phonon polariton, at which the permittivity is −1, lies at 1225 cm⁻¹, and most of its motion is that of lines of higher frequency than the one at 973 cm⁻¹.", "The remaining notes are on the crystal's structure and ground state.", "The ground state's band edges weren't searched for again with spin–orbit coupling, so its gap with that may be too wide."]}, "run_times": {"this_property": ["r²SCAN+U finite-difference Γ-point phonons with their ground state (48 atoms, 3×3×3 k-mesh, spin-polarised): 40 min on 16 vCPUs (AMD EPYC).", "r²SCAN+U single point with Berry-phase polarisation, 49 runs (48 atoms, 3×3×3 k-mesh, spin-polarised): 16 to 44 s each on 16 vCPUs, summing to 30 min.", "HSE06 single point (48 atoms, 2×2×2 k-mesh, spin-polarised): 4.3 min on 16 vCPUs (AMD EPYC).", "HSE06 DFPT permittivity and Born charges with their ground state (48 atoms, 2×2×2 k-mesh, further k-points of its own for the field's response, spin-polarised): 13 min on 32 vCPUs (AMD EPYC).", "Together these used 27 vCPU-hours."]}}